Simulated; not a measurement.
{"material": "amorphous GeSiO₄ on GaN", "family": "amorphous insulators on GaN and silicon carbide", "design": {"channel": "GaN", "host": "Ge", "guest": "Si", "share": 0.5, "nitrogen": 0}, "what": "one periodic stack of amorphous GeSiO₄ and GaN(0001), with two interfaces", "formula": "Ga120Ge20H18N120O89Si20", "method": "Quenched from the melt with the learned potential PET-MAD, and partly relaxed in r²SCAN with the channel's inner planes held. The barriers use this stack's line-up, HSE06 edges for the channel, and dielectric-dependent PBE0 edges for the vibrating glass. The channel is two mirrored halves, whose backs are capped with hydrogen and face each other across a gap.", "check_against_measurements": {"summary": "Barriers for holes were compared with 18 photoemission values from three groups, mostly of simple oxides on GaN. A change of insulator within one group's values was 0.63 eV off, against 1.03 eV for predicting no change, but among the metal oxides alone it was hardly better than predicting no change. Barriers for electrons failed the same check (1.6 eV off, no better than no change), and oxynitrides, the interface's own dipole and the other properties are unchecked.", "properties": {"barrier for holes": {"bar": "missed, with an error in a change of 0.63 eV, where 0.5 was allowed and predicting no change gives 1.03", "least_change_taken_as_resolved": "0.65 eV"}}, "failed": {"barrier for electrons": "an error in a change of 1.63 eV, against a bar of 0.50 and 1.60 for predicting no change"}}, "known_limit": "Against 12 measured cases on GaN and SiC, ten of this method's conduction edges were within about 0.8 eV, as often high as low. MgO's was about 3 eV too low, and that of an oxide of Al and Ti 1.5 eV too high. So a change in the barrier for electrons between insulators was no better than predicting none.", "caveats": ["By our own rule, a cell is partly crystallised if its cations' strongest Bragg peak is over half a perfect crystal's. Glassy ones have 0.15 to 0.4 of it, and some lie between.", "The hybrid's gaps of these glasses can miss those of real films by about 2 eV either way. Silica's is 9.9 eV against a measured 8.9 (Afanas'ev and Stesmans, 2000), and MgO's barriers on GaN are 2.3 eV for holes and 0.1 for electrons, against a measured 1.2 and 2.8 (Supardan and colleagues, 2019)."], "against_photoemission": "This very pair wasn't compared. In the check's SiO₂ on GaN, the barrier for holes is within 0.1 eV of the median of 2 series of measurements (whose values span 1.2 eV). This design may miss by another amount.", "quench_ps": 14.1, "partly_crystallised": false, "strongest_bragg_peak_of_the_cations": 0.195, "barriers_ev": {"electrons": 1.997, "holes": 3.064}, "r2scan_gap_at_one_k_point_ev": 2.331, "largest_force_left_ev_angstrom": 0.018, "structure_from_learned_potential": {"lattice_angstrom": [[9.567, 5.524, 0.0], [-9.567, 5.524, 0.0], [0.0, 0.0, 47.05]], "sites_fractional": [["Ga", 0.9992, 0.5037, 0.6006], ["Ga", 0.1707, 0.8489, 0.5966], ["Ga", 0.9932, 0.9976, 0.5951], ["Ga", 0.1775, 0.3306, 0.597], ["Ga", 0.3349, 0.6783, 0.5961], ["Ga", 0.3207, 0.1631, 0.5975], ["Ga", 0.5023, 0.503, 0.5954], ["Ga", 0.6633, 0.8362, 0.5956], ["Ga", 0.5024, 0.0077, 0.5945], ["Ga", 0.6763, 0.3381, 0.5972], ["Ga", 0.831, 0.6666, 0.5949], ["Ga", 0.8343, 0.1739, 0.5973], ["N", 0.1654, 0.6755, 0.5836], ["N", 0.3376, 0.0077, 0.5813], ["N", 0.159, 0.1609, 0.5811], ["N", 0.3357, 0.5055, 0.5841], ["N", 0.5007, 0.84, 0.5819], ["N", 0.5004, 0.3328, 0.5841], ["N", 0.6644, 0.6692, 0.5821], ["N", 0.8296, 0.0048, 0.5822], ["N", 0.6707, 0.1719, 0.5817], ["N", 0.8372, 0.5035, 0.5823], ["N", 0.9973, 0.8325, 0.5826], ["N", 0.0102, 0.3383, 0.5858], ["Ga", 0.1656, 0.6678, 0.5421], ["Ga", 0.3336, 0.0009, 0.5406], ["Ga", 0.1659, 0.1659, 0.5405], ["Ga", 0.3334, 0.5008, 0.5416], ["Ga", 0.5001, 0.8342, 0.5409], ["Ga", 0.5002, 0.3323, 0.542], ["Ga", 0.6664, 0.6671, 0.5408], ["Ga", 0.8328, 0.0011, 0.5412], ["Ga", 0.6676, 0.1676, 0.5409], ["Ga", 0.8343, 0.4998, 0.5414], ["Ga", 0.0001, 0.833, 0.5412], ["Ga", 0.0016, 0.3345, 0.5427], ["N", 0.0, 0.5, 0.5275], ["N", 0.1667, 0.8333, 0.5275], ["N", 0.0, 0.0, 0.5275], ["N", 0.1667, 0.3333, 0.5275], ["N", 0.3333, 0.6667, 0.5275], ["N", 0.3333, 0.1667, 0.5275], ["N", 0.5, 0.5, 0.5275], ["N", 0.6667, 0.8333, 0.5275], ["N", 0.5, 0.0, 0.5275], ["N", 0.6667, 0.3333, 0.5275], ["N", 0.8333, 0.6667, 0.5275], ["N", 0.8333, 0.1667, 0.5275], ["Ga", 0.0, 0.5, 0.4859], ["Ga", 0.1667, 0.8333, 0.4859], ["Ga", 0.0, 0.0, 0.4859], ["Ga", 0.1667, 0.3333, 0.4859], ["Ga", 0.3333, 0.6667, 0.4859], ["Ga", 0.3333, 0.1667, 0.4859], ["Ga", 0.5, 0.5, 0.4859], ["Ga", 0.6667, 0.8333, 0.4859], ["Ga", 0.5, 0.0, 0.4859], ["Ga", 0.6667, 0.3333, 0.4859], ["Ga", 0.8333, 0.6667, 0.4859], ["Ga", 0.8333, 0.1667, 0.4859], ["N", 0.1667, 0.6667, 0.4723], ["N", 0.3333, 1.0, 0.4723], ["N", 0.1667, 0.1667, 0.4723], ["N", 0.3333, 0.5, 0.4723], ["N", 0.5, 0.8333, 0.4723], ["N", 0.5, 0.3333, 0.4723], ["N", 0.6667, 0.6667, 0.4723], ["N", 0.8333, 1.0, 0.4723], ["N", 0.6667, 0.1667, 0.4723], ["N", 0.8333, 0.5, 0.4723], ["N", 0.0, 0.8333, 0.4723], ["N", 1.0, 0.3333, 0.4723], ["Ga", 0.1667, 0.6667, 0.4307], ["Ga", 0.3333, 1.0, 0.4307], ["Ga", 0.1667, 0.1667, 0.4307], ["Ga", 0.3333, 0.5, 0.4307], ["Ga", 0.5, 0.8333, 0.4307], ["Ga", 0.5, 0.3333, 0.4307], ["Ga", 0.6667, 0.6667, 0.4307], ["Ga", 0.8333, 1.0, 0.4307], ["Ga", 0.6667, 0.1667, 0.4307], ["Ga", 0.8333, 0.5, 0.4307], ["Ga", 0.0, 0.8333, 0.4307], ["Ga", 1.0, 0.3333, 0.4307], ["N", 0.0, 0.5, 0.4171], ["N", 0.1667, 0.8333, 0.4171], ["N", 0.0, 0.0, 0.4171], ["N", 0.1667, 0.3333, 0.4171], ["N", 0.3333, 0.6667, 0.4171], ["N", 0.3333, 0.1667, 0.4171], ["N", 0.5, 0.5, 0.4171], ["N", 0.6667, 0.8333, 0.4171], ["N", 0.5, 0.0, 0.4171], ["N", 0.6667, 0.3333, 0.4171], ["N", 0.8333, 0.6667, 0.4171], ["N", 0.8333, 0.1667, 0.4171], ["Ga", 0.0, 0.5, 0.3755], ["Ga", 0.1667, 0.8333, 0.3755], ["Ga", 0.0, 0.0, 0.3755], ["Ga", 0.1667, 0.3333, 0.3755], ["Ga", 0.3333, 0.6667, 0.3755], ["Ga", 0.3333, 0.1667, 0.3755], ["Ga", 0.5, 0.5, 0.3755], ["Ga", 0.6667, 0.8333, 0.3755], ["Ga", 0.5, 0.0, 0.3755], ["Ga", 0.6667, 0.3333, 0.3755], ["Ga", 0.8333, 0.6667, 0.3755], ["Ga", 0.8333, 0.1667, 0.3755], ["N", 0.1667, 0.6667, 0.3619], ["N", 0.3333, 1.0, 0.3619], ["N", 0.1667, 0.1667, 0.3619], ["N", 0.3333, 0.5, 0.3619], ["N", 0.5, 0.8333, 0.3619], ["N", 0.5, 0.3333, 0.3619], ["N", 0.6667, 0.6667, 0.3619], ["N", 0.8333, 1.0, 0.3619], ["N", 0.6667, 0.1667, 0.3619], ["N", 0.8333, 0.5, 0.3619], ["N", 0.0, 0.8333, 0.3619], ["N", 1.0, 0.3333, 0.3619], ["H", 0.3333, 1.0, 0.3403], ["H", 0.1667, 0.1667, 0.3403], ["H", 0.3333, 0.5, 0.3403], ["H", 0.5, 0.8333, 0.3403], ["H", 0.6667, 0.6667, 0.3403], ["H", 0.6667, 0.1667, 0.3403], ["H", 0.8333, 0.5, 0.3403], ["H", 0.0, 0.8333, 0.3403], ["H", 1.0, 0.3333, 0.3403], ["Ga", 0.0038, 0.4973, 0.0013], ["Ga", 0.1671, 0.8286, 0.0021], ["Ga", 0.9966, 0.9968, 0.0005], ["Ga", 0.166, 0.3383, 0.0], ["Ga", 0.3401, 0.6635, 0.9952], ["Ga", 0.3204, 0.1566, 0.9946], ["Ga", 0.4926, 0.4916, 0.0014], ["Ga", 0.6669, 0.8256, 0.9999], ["Ga", 0.4974, 0.9969, 0.9993], ["Ga", 0.6597, 0.327, 0.002], ["Ga", 0.8363, 0.668, 0.0029], ["Ga", 0.8381, 0.1613, 0.0021], ["N", 0.1724, 0.6617, 0.0134], ["N", 0.3313, 1.0, 0.0129], ["N", 0.1646, 0.1687, 0.0121], ["N", 0.3343, 0.5024, 0.0146], ["N", 0.5018, 0.8323, 0.0122], ["N", 0.4914, 0.3205, 0.0128], ["N", 0.6637, 0.6563, 0.0143], ["N", 0.8296, 0.9905, 0.0151], ["N", 0.6687, 0.1648, 0.0127], ["N", 0.831, 0.4945, 0.0122], ["N", 0.0014, 0.8307, 0.0156], ["N", 0.998, 0.3326, 0.0153], ["Ga", 0.1691, 0.666, 0.0548], ["Ga", 0.3334, 0.0013, 0.0545], ["Ga", 0.1674, 0.1676, 0.0541], ["Ga", 0.3332, 0.5015, 0.0551], ["Ga", 0.4995, 0.8324, 0.0541], ["Ga", 0.4974, 0.3308, 0.0548], ["Ga", 0.6657, 0.6654, 0.0555], ["Ga", 0.8329, 0.998, 0.0557], ["Ga", 0.6669, 0.1657, 0.055], ["Ga", 0.8335, 0.4993, 0.0553], ["Ga", 0.0009, 0.8338, 0.0561], ["Ga", 0.0005, 0.3335, 0.0559], ["N", 0.0, 0.5, 0.0688], ["N", 0.1667, 0.8333, 0.0688], ["N", 0.0, 0.0, 0.0688], ["N", 0.1667, 0.3333, 0.0688], ["N", 0.3333, 0.6667, 0.0688], ["N", 0.3333, 0.1667, 0.0688], ["N", 0.5, 0.5, 0.0688], ["N", 0.6667, 0.8333, 0.0688], ["N", 0.5, 0.0, 0.0688], ["N", 0.6667, 0.3333, 0.0688], ["N", 0.8333, 0.6667, 0.0688], ["N", 0.8333, 0.1667, 0.0688], ["Ga", 0.0, 0.5, 0.1104], ["Ga", 0.1667, 0.8333, 0.1104], ["Ga", 0.0, 0.0, 0.1104], ["Ga", 0.1667, 0.3333, 0.1104], ["Ga", 0.3333, 0.6667, 0.1104], ["Ga", 0.3333, 0.1667, 0.1104], ["Ga", 0.5, 0.5, 0.1104], ["Ga", 0.6667, 0.8333, 0.1104], ["Ga", 0.5, 0.0, 0.1104], ["Ga", 0.6667, 0.3333, 0.1104], ["Ga", 0.8333, 0.6667, 0.1104], ["Ga", 0.8333, 0.1667, 0.1104], ["N", 0.1667, 0.6667, 0.124], ["N", 0.3333, 1.0, 0.124], ["N", 0.1667, 0.1667, 0.124], ["N", 0.3333, 0.5, 0.124], ["N", 0.5, 0.8333, 0.124], ["N", 0.5, 0.3333, 0.124], ["N", 0.6667, 0.6667, 0.124], ["N", 0.8333, 1.0, 0.124], ["N", 0.6667, 0.1667, 0.124], ["N", 0.8333, 0.5, 0.124], ["N", 0.0, 0.8333, 0.124], ["N", 1.0, 0.3333, 0.124], ["Ga", 0.1667, 0.6667, 0.1656], ["Ga", 0.3333, 1.0, 0.1656], ["Ga", 0.1667, 0.1667, 0.1656], ["Ga", 0.3333, 0.5, 0.1656], ["Ga", 0.5, 0.8333, 0.1656], ["Ga", 0.5, 0.3333, 0.1656], ["Ga", 0.6667, 0.6667, 0.1656], ["Ga", 0.8333, 1.0, 0.1656], ["Ga", 0.6667, 0.1667, 0.1656], ["Ga", 0.8333, 0.5, 0.1656], ["Ga", 0.0, 0.8333, 0.1656], ["Ga", 1.0, 0.3333, 0.1656], ["N", 0.0, 0.5, 0.1792], ["N", 0.1667, 0.8333, 0.1792], ["N", 0.0, 0.0, 0.1792], ["N", 0.1667, 0.3333, 0.1792], ["N", 0.3333, 0.6667, 0.1792], ["N", 0.3333, 0.1667, 0.1792], ["N", 0.5, 0.5, 0.1792], ["N", 0.6667, 0.8333, 0.1792], ["N", 0.5, 0.0, 0.1792], ["N", 0.6667, 0.3333, 0.1792], ["N", 0.8333, 0.6667, 0.1792], ["N", 0.8333, 0.1667, 0.1792], ["Ga", 0.0, 0.5, 0.2208], ["Ga", 0.1667, 0.8333, 0.2208], ["Ga", 0.0, 0.0, 0.2208], ["Ga", 0.1667, 0.3333, 0.2208], ["Ga", 0.3333, 0.6667, 0.2208], ["Ga", 0.3333, 0.1667, 0.2208], ["Ga", 0.5, 0.5, 0.2208], ["Ga", 0.6667, 0.8333, 0.2208], ["Ga", 0.5, 0.0, 0.2208], ["Ga", 0.6667, 0.3333, 0.2208], ["Ga", 0.8333, 0.6667, 0.2208], ["Ga", 0.8333, 0.1667, 0.2208], ["N", 0.1667, 0.6667, 0.2344], ["N", 0.3333, 1.0, 0.2344], ["N", 0.1667, 0.1667, 0.2344], ["N", 0.3333, 0.5, 0.2344], ["N", 0.5, 0.8333, 0.2344], ["N", 0.5, 0.3333, 0.2344], ["N", 0.6667, 0.6667, 0.2344], ["N", 0.8333, 1.0, 0.2344], ["N", 0.6667, 0.1667, 0.2344], ["N", 0.8333, 0.5, 0.2344], ["N", 0.0, 0.8333, 0.2344], ["N", 1.0, 0.3333, 0.2344], ["H", 0.3333, 1.0, 0.2561], ["H", 0.1667, 0.1667, 0.2561], ["H", 0.3333, 0.5, 0.2561], ["H", 0.5, 0.8333, 0.2561], ["H", 0.6667, 0.6667, 0.2561], ["H", 0.6667, 0.1667, 0.2561], ["H", 0.8333, 0.5, 0.2561], ["H", 0.0, 0.8333, 0.2561], ["H", 1.0, 0.3333, 0.2561], ["Ge", 0.2452, 0.3806, 0.8337], ["Ge", 0.0382, 0.0598, 0.8495], ["O", 0.8271, 0.9572, 0.6857], ["O", 0.9825, 0.6529, 0.7024], ["O", 0.2065, 0.5736, 0.9198], ["O", 0.3038, 0.2852, 0.7434], ["O", 0.7393, 0.1436, 0.7203], ["O", 0.7951, 0.4075, 0.72], ["O", 0.697, 0.7938, 0.9633], ["O", 0.7292, 0.7061, 0.8218], ["Si", 0.7697, 0.6408, 0.8483], ["Si", 0.8632, 0.1872, 0.9379], ["O", 0.6399, 0.5712, 0.8703], ["Si", 0.0994, 0.4544, 0.941], ["O", 0.2313, 0.8117, 0.7288], ["O", 0.2087, 0.6349, 0.6892], ["Si", 0.7635, 0.7296, 0.9429], ["O", 0.2829, 0.3422, 0.8001], ["O", 0.7906, 0.6244, 0.6326], ["O", 0.8875, 0.3616, 0.8058], ["O", 0.6629, 0.8377, 0.6346], ["Ge", 0.6374, 0.2347, 0.7204], ["O", 0.2703, 0.1234, 0.9554], ["O", 0.1554, 0.7841, 0.8677], ["O", 0.1781, 0.0606, 0.7749], ["O", 0.8587, 0.5157, 0.7763], ["O", 0.3666, 0.3724, 0.69], ["Si", 0.6633, 0.516, 0.651], ["O", 0.4463, 0.3745, 0.9045], ["O", 0.0037, 0.9539, 0.9638], ["O", 0.4584, 0.6207, 0.904], ["Ge", 0.5499, 0.9301, 0.8286], ["O", 0.0504, 0.5615, 0.6379], ["O", 0.9025, 0.7608, 0.8659], ["O", 0.5872, 0.0987, 0.8184], ["O", 0.2054, 0.9815, 0.628], ["O", 0.5414, 0.3334, 0.7225], ["Ge", 0.5301, 0.1317, 0.7868], ["O", 0.9919, 0.8002, 0.7778], ["O", 0.3826, 0.4525, 0.8572], ["O", 0.8687, 0.6835, 0.9621], ["O", 0.5712, 0.2973, 0.9532], ["Si", 0.9197, 0.5261, 0.8091], ["O", 0.3913, 0.0075, 0.8611], ["O", 0.7462, 0.228, 0.9454], ["O", 0.2132, 0.4382, 0.6492], ["O", 0.8293, 0.1299, 0.6394], ["Si", 0.4285, 0.3859, 0.7221], ["O", 0.819, 0.3419, 0.6262], ["O", 0.4861, 0.8043, 0.7359], ["Ge", 0.3447, 0.3974, 0.655], ["O", 0.4597, 0.2397, 0.7911], ["O", 0.9755, 0.908, 0.7297], ["O", 0.5962, 0.3502, 0.6388], ["Si", 0.883, 0.7899, 0.7528], ["O", 0.9889, 0.3234, 0.9226], ["O", 0.2861, 0.2767, 0.6269], ["O", 0.2038, 0.9245, 0.8176], ["O", 0.6749, 0.9078, 0.8108], ["Si", 0.3754, 0.6813, 0.9239], ["Ge", 0.52, 0.4142, 0.9382], ["Ge", 0.4093, 0.9109, 0.7373], ["O", 0.1101, 0.8908, 0.9194], ["O", 0.5216, 0.053, 0.6326], ["Ge", 0.4809, 0.97, 0.8876], ["O", 0.1017, 0.2373, 0.8484], ["O", 0.1723, 0.4177, 0.9657], ["O", 0.4019, 0.6975, 0.9578], ["Ge", 0.8176, 0.9624, 0.6489], ["O", 0.793, 0.6447, 0.7356], ["O", 0.4316, 0.4395, 0.965], ["Si", 0.8186, 0.5594, 0.7106], ["O", 0.9654, 0.9794, 0.6333], ["O", 0.1638, 0.0256, 0.8646], ["O", 0.8277, 0.5433, 0.8341], ["O", 0.3784, 0.792, 0.8229], ["O", 0.6663, 0.2268, 0.6774], ["O", 0.9951, 0.9773, 0.8165], ["O", 0.0066, 0.5172, 0.9597], ["Si", 0.8974, 0.9935, 0.9054], ["Ge", 0.0258, 0.7722, 0.8904], ["O", 0.0231, 0.1788, 0.7202], ["O", 0.6787, 0.2403, 0.7645], ["Si", 0.2118, 0.9989, 0.6626], ["Ge", 0.8295, 0.272, 0.6584], ["Si", 0.5795, 0.1589, 0.9412], ["O", 0.368, 0.1336, 0.6696], ["O", 0.4704, 0.5447, 0.7328], ["Ge", 0.524, 0.1769, 0.6541], ["O", 0.1191, 0.0486, 0.6804], ["O", 0.9107, 0.1552, 0.9677], ["Ge", 0.0204, 0.6824, 0.9467], ["O", 0.4956, 0.0288, 0.9616], ["O", 0.0578, 0.0904, 0.917], ["Si", 0.0914, 0.9359, 0.7969], ["O", 0.9574, 0.3485, 0.7517], ["O", 0.0841, 0.6433, 0.8097], ["O", 0.9631, 0.624, 0.9122], ["O", 0.9563, 0.3352, 0.6846], ["Si", 0.6789, 0.7747, 0.7977], ["O", 0.477, 0.0683, 0.7187], ["O", 0.7115, 0.5363, 0.6837], ["O", 0.3504, 0.716, 0.6342], ["Si", 0.1506, 0.7374, 0.6995], ["Ge", 0.918, 0.2549, 0.7195], ["Si", 0.1221, 0.023, 0.9398], ["Ge", 0.2064, 0.596, 0.6532], ["Si", 0.231, 0.9347, 0.8516], ["O", 0.8372, 0.8321, 0.916], ["Ge", 0.2426, 0.6426, 0.8065], ["O", 0.8935, 0.9983, 0.8712], ["O", 0.7754, 0.8237, 0.7695], ["O", 0.1957, 0.5038, 0.8295], ["Si", 0.4839, 0.5112, 0.8843], ["O", 0.541, 0.1209, 0.9082], ["O", 0.5231, 0.6598, 0.7872], ["Ge", 0.9872, 0.023, 0.7038], ["O", 0.4222, 0.9658, 0.7728], ["O", 0.2718, 0.6112, 0.7709], ["O", 0.1924, 0.8548, 0.6751], ["O", 0.5191, 0.5256, 0.6417], ["Ge", 0.3081, 0.2328, 0.7777], ["O", 0.8001, 0.0537, 0.9169], ["O", 0.5919, 0.9439, 0.8649], ["O", 0.4025, 0.828, 0.9101], ["Ge", 0.4346, 0.6493, 0.7555], ["O", 0.1691, 0.7998, 0.9638], ["O", 0.666, 0.5761, 0.93], ["Si", 0.8457, 0.3619, 0.7719]]}, "structure_after_r2scan": {"lattice_angstrom": [[9.567, 5.524, 0.0], [-9.567, 5.524, 0.0], [0.0, 0.0, 47.05]], "sites_fractional": [["Ga", 0.0001, 0.5047, 0.6002], ["Ga", 0.1718, 0.8499, 0.5959], ["Ga", 0.9935, 0.9976, 0.5955], ["Ga", 0.1778, 0.3312, 0.5967], ["Ga", 0.3352, 0.6792, 0.5958], ["Ga", 0.3187, 0.1611, 0.5981], ["Ga", 0.5021, 0.5028, 0.5956], ["Ga", 0.6638, 0.8363, 0.5958], ["Ga", 0.5025, 0.0079, 0.5946], ["Ga", 0.6763, 0.3377, 0.5972], ["Ga", 0.8317, 0.6671, 0.5952], ["Ga", 0.8348, 0.1757, 0.5978], ["N", 0.1658, 0.6759, 0.5833], ["N", 0.3381, 0.0075, 0.581], ["N", 0.1592, 0.1609, 0.5812], ["N", 0.3364, 0.5068, 0.584], ["N", 0.5018, 0.8408, 0.582], ["N", 0.4991, 0.3319, 0.5845], ["N", 0.665, 0.6694, 0.5823], ["N", 0.8303, 0.0057, 0.5826], ["N", 0.6709, 0.1719, 0.5817], ["N", 0.8369, 0.5034, 0.5825], ["N", 0.9981, 0.8331, 0.5827], ["N", 0.0105, 0.3391, 0.5857], ["Ga", 0.1656, 0.6679, 0.5419], ["Ga", 0.334, 0.0009, 0.5405], ["Ga", 0.1659, 0.1657, 0.5406], ["Ga", 0.3337, 0.501, 0.5415], ["Ga", 0.5005, 0.8346, 0.5409], ["Ga", 0.4998, 0.332, 0.5421], ["Ga", 0.6665, 0.6672, 0.5409], ["Ga", 0.8329, 0.0013, 0.5414], ["Ga", 0.6676, 0.1675, 0.5409], ["Ga", 0.8342, 0.5, 0.5414], ["Ga", 0.0, 0.8331, 0.5411], ["Ga", 0.0015, 0.3344, 0.5426], ["N", 0.0, 0.5, 0.5275], ["N", 0.1667, 0.8333, 0.5275], ["N", 0.0, 0.0, 0.5275], ["N", 0.1667, 0.3333, 0.5275], ["N", 0.3333, 0.6667, 0.5275], ["N", 0.3333, 0.1667, 0.5275], ["N", 0.5, 0.5, 0.5275], ["N", 0.6667, 0.8333, 0.5275], ["N", 0.5, 0.0, 0.5275], ["N", 0.6667, 0.3333, 0.5275], ["N", 0.8333, 0.6667, 0.5275], ["N", 0.8333, 0.1667, 0.5275], ["Ga", 0.0, 0.5, 0.4859], ["Ga", 0.1667, 0.8333, 0.4859], ["Ga", 0.0, 0.0, 0.4859], ["Ga", 0.1667, 0.3333, 0.4859], ["Ga", 0.3333, 0.6667, 0.4859], ["Ga", 0.3333, 0.1667, 0.4859], ["Ga", 0.5, 0.5, 0.4859], ["Ga", 0.6667, 0.8333, 0.4859], ["Ga", 0.5, 0.0, 0.4859], ["Ga", 0.6667, 0.3333, 0.4859], ["Ga", 0.8333, 0.6667, 0.4859], ["Ga", 0.8333, 0.1667, 0.4859], ["N", 0.1667, 0.6667, 0.4723], ["N", 0.3333, 1.0, 0.4723], ["N", 0.1667, 0.1667, 0.4723], ["N", 0.3333, 0.5, 0.4723], ["N", 0.5, 0.8333, 0.4723], ["N", 0.5, 0.3333, 0.4723], ["N", 0.6667, 0.6667, 0.4723], ["N", 0.8333, 1.0, 0.4723], ["N", 0.6667, 0.1667, 0.4723], ["N", 0.8333, 0.5, 0.4723], ["N", 0.0, 0.8333, 0.4723], ["N", 1.0, 0.3333, 0.4723], ["Ga", 0.1667, 0.6667, 0.4307], ["Ga", 0.3333, 1.0, 0.4307], ["Ga", 0.1667, 0.1667, 0.4307], ["Ga", 0.3333, 0.5, 0.4307], ["Ga", 0.5, 0.8333, 0.4307], ["Ga", 0.5, 0.3333, 0.4307], ["Ga", 0.6667, 0.6667, 0.4307], ["Ga", 0.8333, 1.0, 0.4307], ["Ga", 0.6667, 0.1667, 0.4307], ["Ga", 0.8333, 0.5, 0.4307], ["Ga", 0.0, 0.8333, 0.4307], ["Ga", 1.0, 0.3333, 0.4307], ["N", 0.0, 0.5, 0.4171], ["N", 0.1667, 0.8333, 0.4171], ["N", 0.0, 0.0, 0.4171], ["N", 0.1667, 0.3333, 0.4171], ["N", 0.3333, 0.6667, 0.4171], ["N", 0.3333, 0.1667, 0.4171], ["N", 0.5, 0.5, 0.4171], ["N", 0.6667, 0.8333, 0.4171], ["N", 0.5, 0.0, 0.4171], ["N", 0.6667, 0.3333, 0.4171], ["N", 0.8333, 0.6667, 0.4171], ["N", 0.8333, 0.1667, 0.4171], ["Ga", 0.0, 0.5, 0.3755], ["Ga", 0.1667, 0.8333, 0.3755], ["Ga", 0.0, 0.0, 0.3755], ["Ga", 0.1667, 0.3333, 0.3755], ["Ga", 0.3333, 0.6667, 0.3755], ["Ga", 0.3333, 0.1667, 0.3755], ["Ga", 0.5, 0.5, 0.3755], ["Ga", 0.6667, 0.8333, 0.3755], ["Ga", 0.5, 0.0, 0.3755], ["Ga", 0.6667, 0.3333, 0.3755], ["Ga", 0.8333, 0.6667, 0.3755], ["Ga", 0.8333, 0.1667, 0.3755], ["N", 0.1667, 0.6667, 0.3619], ["N", 0.3333, 1.0, 0.3619], ["N", 0.1667, 0.1667, 0.3619], ["N", 0.3333, 0.5, 0.3619], ["N", 0.5, 0.8333, 0.3619], ["N", 0.5, 0.3333, 0.3619], ["N", 0.6667, 0.6667, 0.3619], ["N", 0.8333, 1.0, 0.3619], ["N", 0.6667, 0.1667, 0.3619], ["N", 0.8333, 0.5, 0.3619], ["N", 0.0, 0.8333, 0.3619], ["N", 1.0, 0.3333, 0.3619], ["H", 0.3333, 1.0, 0.3403], ["H", 0.1667, 0.1667, 0.3403], ["H", 0.3333, 0.5, 0.3403], ["H", 0.5, 0.8333, 0.3403], ["H", 0.6667, 0.6667, 0.3403], ["H", 0.6667, 0.1667, 0.3403], ["H", 0.8333, 0.5, 0.3403], ["H", 0.0, 0.8333, 0.3403], ["H", 1.0, 0.3333, 0.3403], ["Ga", 0.0034, 0.4969, 0.0016], ["Ga", 0.1665, 0.8288, 0.0015], ["Ga", 0.9973, 0.997, 0.0002], ["Ga", 0.166, 0.3384, 0.9997], ["Ga", 0.3403, 0.6639, 0.9949], ["Ga", 0.3206, 0.1575, 0.9946], ["Ga", 0.4924, 0.4914, 0.0015], ["Ga", 0.6669, 0.8261, 0.9999], ["Ga", 0.4967, 0.9974, 0.9993], ["Ga", 0.6605, 0.3272, 0.002], ["Ga", 0.8355, 0.6682, 0.0031], ["Ga", 0.8383, 0.161, 0.0022], ["N", 0.1724, 0.6622, 0.0131], ["N", 0.3305, 0.9998, 0.0128], ["N", 0.1648, 0.1691, 0.0121], ["N", 0.3339, 0.5025, 0.0143], ["N", 0.5016, 0.8325, 0.0119], ["N", 0.4921, 0.3207, 0.0128], ["N", 0.6633, 0.6566, 0.0143], ["N", 0.8303, 0.9905, 0.015], ["N", 0.6689, 0.1647, 0.0128], ["N", 0.8315, 0.4953, 0.0124], ["N", 0.0015, 0.8307, 0.0155], ["N", 0.9983, 0.3325, 0.0153], ["Ga", 0.1692, 0.6664, 0.0547], ["Ga", 0.3329, 0.0012, 0.0544], ["Ga", 0.1673, 0.1677, 0.0541], ["Ga", 0.3329, 0.5015, 0.055], ["Ga", 0.4994, 0.8324, 0.054], ["Ga", 0.4974, 0.3308, 0.0548], ["Ga", 0.6656, 0.6655, 0.0556], ["Ga", 0.8331, 0.998, 0.0557], ["Ga", 0.6668, 0.1656, 0.0551], ["Ga", 0.8334, 0.4993, 0.0554], ["Ga", 0.001, 0.834, 0.056], ["Ga", 0.0006, 0.3335, 0.0559], ["N", 0.0, 0.5, 0.0688], ["N", 0.1667, 0.8333, 0.0688], ["N", 0.0, 0.0, 0.0688], ["N", 0.1667, 0.3333, 0.0688], ["N", 0.3333, 0.6667, 0.0688], ["N", 0.3333, 0.1667, 0.0688], ["N", 0.5, 0.5, 0.0688], ["N", 0.6667, 0.8333, 0.0688], ["N", 0.5, 0.0, 0.0688], ["N", 0.6667, 0.3333, 0.0688], ["N", 0.8333, 0.6667, 0.0688], ["N", 0.8333, 0.1667, 0.0688], ["Ga", 0.0, 0.5, 0.1104], ["Ga", 0.1667, 0.8333, 0.1104], ["Ga", 0.0, 0.0, 0.1104], ["Ga", 0.1667, 0.3333, 0.1104], ["Ga", 0.3333, 0.6667, 0.1104], ["Ga", 0.3333, 0.1667, 0.1104], ["Ga", 0.5, 0.5, 0.1104], ["Ga", 0.6667, 0.8333, 0.1104], ["Ga", 0.5, 0.0, 0.1104], ["Ga", 0.6667, 0.3333, 0.1104], ["Ga", 0.8333, 0.6667, 0.1104], ["Ga", 0.8333, 0.1667, 0.1104], ["N", 0.1667, 0.6667, 0.124], ["N", 0.3333, 1.0, 0.124], ["N", 0.1667, 0.1667, 0.124], ["N", 0.3333, 0.5, 0.124], ["N", 0.5, 0.8333, 0.124], ["N", 0.5, 0.3333, 0.124], ["N", 0.6667, 0.6667, 0.124], ["N", 0.8333, 1.0, 0.124], ["N", 0.6667, 0.1667, 0.124], ["N", 0.8333, 0.5, 0.124], ["N", 0.0, 0.8333, 0.124], ["N", 1.0, 0.3333, 0.124], ["Ga", 0.1667, 0.6667, 0.1656], ["Ga", 0.3333, 1.0, 0.1656], ["Ga", 0.1667, 0.1667, 0.1656], ["Ga", 0.3333, 0.5, 0.1656], ["Ga", 0.5, 0.8333, 0.1656], ["Ga", 0.5, 0.3333, 0.1656], ["Ga", 0.6667, 0.6667, 0.1656], ["Ga", 0.8333, 1.0, 0.1656], ["Ga", 0.6667, 0.1667, 0.1656], ["Ga", 0.8333, 0.5, 0.1656], ["Ga", 0.0, 0.8333, 0.1656], ["Ga", 1.0, 0.3333, 0.1656], ["N", 0.0, 0.5, 0.1792], ["N", 0.1667, 0.8333, 0.1792], ["N", 0.0, 0.0, 0.1792], ["N", 0.1667, 0.3333, 0.1792], ["N", 0.3333, 0.6667, 0.1792], ["N", 0.3333, 0.1667, 0.1792], ["N", 0.5, 0.5, 0.1792], ["N", 0.6667, 0.8333, 0.1792], ["N", 0.5, 0.0, 0.1792], ["N", 0.6667, 0.3333, 0.1792], ["N", 0.8333, 0.6667, 0.1792], ["N", 0.8333, 0.1667, 0.1792], ["Ga", 0.0, 0.5, 0.2208], ["Ga", 0.1667, 0.8333, 0.2208], ["Ga", 0.0, 0.0, 0.2208], ["Ga", 0.1667, 0.3333, 0.2208], ["Ga", 0.3333, 0.6667, 0.2208], ["Ga", 0.3333, 0.1667, 0.2208], ["Ga", 0.5, 0.5, 0.2208], ["Ga", 0.6667, 0.8333, 0.2208], ["Ga", 0.5, 0.0, 0.2208], ["Ga", 0.6667, 0.3333, 0.2208], ["Ga", 0.8333, 0.6667, 0.2208], ["Ga", 0.8333, 0.1667, 0.2208], ["N", 0.1667, 0.6667, 0.2344], ["N", 0.3333, 1.0, 0.2344], ["N", 0.1667, 0.1667, 0.2344], ["N", 0.3333, 0.5, 0.2344], ["N", 0.5, 0.8333, 0.2344], ["N", 0.5, 0.3333, 0.2344], ["N", 0.6667, 0.6667, 0.2344], ["N", 0.8333, 1.0, 0.2344], ["N", 0.6667, 0.1667, 0.2344], ["N", 0.8333, 0.5, 0.2344], ["N", 0.0, 0.8333, 0.2344], ["N", 1.0, 0.3333, 0.2344], ["H", 0.3333, 1.0, 0.2561], ["H", 0.1667, 0.1667, 0.2561], ["H", 0.3333, 0.5, 0.2561], ["H", 0.5, 0.8333, 0.2561], ["H", 0.6667, 0.6667, 0.2561], ["H", 0.6667, 0.1667, 0.2561], ["H", 0.8333, 0.5, 0.2561], ["H", 0.0, 0.8333, 0.2561], ["H", 1.0, 0.3333, 0.2561], ["Ge", 0.2432, 0.3848, 0.8331], ["Ge", 0.0347, 0.0646, 0.849], ["O", 0.8275, 0.9563, 0.6862], ["O", 0.9789, 0.6571, 0.7018], ["O", 0.201, 0.5722, 0.9195], ["O", 0.2997, 0.2856, 0.7426], ["O", 0.7335, 0.1458, 0.7215], ["O", 0.7932, 0.4121, 0.7197], ["O", 0.6974, 0.7964, 0.9632], ["O", 0.7277, 0.7129, 0.8217], ["Si", 0.7668, 0.6464, 0.8482], ["Si", 0.8601, 0.1858, 0.9382], ["O", 0.6339, 0.5738, 0.8695], ["Si", 0.0963, 0.4515, 0.9407], ["O", 0.2262, 0.8238, 0.7284], ["O", 0.2109, 0.6538, 0.6885], ["Si", 0.7631, 0.7312, 0.9429], ["O", 0.2857, 0.3595, 0.7988], ["O", 0.7915, 0.6278, 0.6328], ["O", 0.8838, 0.3649, 0.8067], ["O", 0.6605, 0.8369, 0.6349], ["Ge", 0.6349, 0.24, 0.7208], ["O", 0.2714, 0.1282, 0.9553], ["O", 0.1526, 0.7927, 0.867], ["O", 0.1677, 0.0714, 0.7762], ["O", 0.8594, 0.5207, 0.7768], ["O", 0.3719, 0.3825, 0.69], ["Si", 0.6634, 0.5202, 0.6511], ["O", 0.4466, 0.3735, 0.9047], ["O", 0.0062, 0.9532, 0.9637], ["O", 0.4498, 0.6157, 0.903], ["Ge", 0.5511, 0.9386, 0.8281], ["O", 0.0477, 0.5644, 0.6375], ["O", 0.8986, 0.7642, 0.8664], ["O", 0.5855, 0.1063, 0.8181], ["O", 0.2124, 0.9988, 0.6275], ["O", 0.5413, 0.3412, 0.7232], ["Ge", 0.5248, 0.1393, 0.7871], ["O", 0.995, 0.8061, 0.7774], ["O", 0.3746, 0.4333, 0.8576], ["O", 0.8644, 0.6805, 0.9622], ["O", 0.5723, 0.2997, 0.9528], ["Si", 0.9176, 0.5297, 0.8099], ["O", 0.3903, 0.014, 0.8617], ["O", 0.7436, 0.2261, 0.9466], ["O", 0.2155, 0.4506, 0.6513], ["O", 0.8324, 0.1279, 0.6402], ["Si", 0.4271, 0.392, 0.7224], ["O", 0.8187, 0.3357, 0.6263], ["O", 0.4786, 0.8097, 0.7363], ["Ge", 0.3443, 0.4064, 0.6553], ["O", 0.4525, 0.2455, 0.7915], ["O", 0.9806, 0.9096, 0.7288], ["O", 0.5999, 0.355, 0.6392], ["Si", 0.8857, 0.796, 0.7526], ["O", 0.9837, 0.3216, 0.9222], ["O", 0.2823, 0.2854, 0.6273], ["O", 0.2055, 0.9338, 0.8173], ["O", 0.6767, 0.9179, 0.8101], ["Si", 0.3704, 0.6793, 0.9231], ["Ge", 0.5209, 0.4166, 0.9381], ["Ge", 0.4041, 0.9186, 0.7372], ["O", 0.1177, 0.9049, 0.9177], ["O", 0.5196, 0.057, 0.6325], ["Ge", 0.4786, 0.9713, 0.8873], ["O", 0.0903, 0.2396, 0.8444], ["O", 0.1701, 0.4137, 0.965], ["O", 0.398, 0.6956, 0.9571], ["Ge", 0.8164, 0.9588, 0.6494], ["O", 0.7927, 0.6494, 0.7359], ["O", 0.4342, 0.4434, 0.965], ["Si", 0.8161, 0.5638, 0.7106], ["O", 0.9608, 0.968, 0.6336], ["O", 0.167, 0.0397, 0.8636], ["O", 0.8237, 0.5479, 0.8341], ["O", 0.3784, 0.8051, 0.8221], ["O", 0.6656, 0.2278, 0.6777], ["O", 0.9856, 0.97, 0.8175], ["O", 0.003, 0.5131, 0.9597], ["Si", 0.8968, 0.9968, 0.9059], ["Ge", 0.0257, 0.7801, 0.8905], ["O", 0.0146, 0.176, 0.7225], ["O", 0.6748, 0.2477, 0.765], ["Si", 0.2111, 0.0144, 0.6622], ["Ge", 0.8278, 0.2685, 0.659], ["Si", 0.5779, 0.1593, 0.9414], ["O", 0.3699, 0.1428, 0.6698], ["O", 0.4638, 0.5484, 0.7337], ["Ge", 0.5245, 0.1811, 0.6542], ["O", 0.1228, 0.0713, 0.6799], ["O", 0.9104, 0.1548, 0.9677], ["Ge", 0.0145, 0.6755, 0.947], ["O", 0.4912, 0.0294, 0.9617], ["O", 0.0555, 0.0968, 0.918], ["Si", 0.0885, 0.9409, 0.7973], ["O", 0.9524, 0.35, 0.7525], ["O", 0.0821, 0.6453, 0.811], ["O", 0.9642, 0.6308, 0.912], ["O", 0.9536, 0.3322, 0.6855], ["Si", 0.6816, 0.7843, 0.7973], ["O", 0.4742, 0.0748, 0.7182], ["O", 0.7085, 0.5418, 0.684], ["O", 0.3476, 0.7247, 0.6335], ["Si", 0.1462, 0.7499, 0.699], ["Ge", 0.9123, 0.2548, 0.7206], ["Si", 0.1236, 0.0275, 0.9395], ["Ge", 0.2054, 0.6061, 0.6531], ["Si", 0.2311, 0.9444, 0.8514], ["O", 0.8396, 0.8351, 0.9162], ["Ge", 0.243, 0.6507, 0.8074], ["O", 0.8942, 0.0047, 0.8718], ["O", 0.7802, 0.8331, 0.7693], ["O", 0.2123, 0.522, 0.8321], ["Si", 0.4786, 0.5067, 0.8839], ["O", 0.5436, 0.1216, 0.9082], ["O", 0.5255, 0.6704, 0.7869], ["Ge", 0.9886, 0.0284, 0.7041], ["O", 0.4163, 0.9757, 0.7724], ["O", 0.2687, 0.6163, 0.7719], ["O", 0.1795, 0.866, 0.6747], ["O", 0.5193, 0.5286, 0.6413], ["Ge", 0.303, 0.2411, 0.7776], ["O", 0.7948, 0.0514, 0.9175], ["O", 0.5905, 0.9481, 0.8644], ["O", 0.3992, 0.8262, 0.9091], ["Ge", 0.4309, 0.6561, 0.756], ["O", 0.1636, 0.7986, 0.963], ["O", 0.6647, 0.5794, 0.9292], ["Si", 0.8423, 0.3651, 0.7728]]}, "definitions": "The barrier for holes is the channel's valence edge less the insulator's, and that for electrons is the insulator's conduction edge less the channel's. By our own rule, the glass's valence edge passes over one filled level for every 20 anions, which in oxides usually puts it 0.2 to 0.7 eV under the highest, and with nitrogen can put it further. Its conduction edge passes over up to as many empty levels that are spread over fewer than ten atoms.", "run_times": ["r²SCAN and HSE06 on the channel's crystal (4 atoms): 11 s on 16 vCPUs (Intel Xeon).", "melt, quench and vibrations of the glass with PET-MAD, 6 runs (114 atoms): 1,034 to 2,218 s each on 4 vCPUs (AMD EPYC, Intel Xeon).", "r²SCAN relaxation of the glass in the DFT code, 6 runs (114 atoms): 96 to 491 s each on 16 vCPUs (AMD EPYC).", "levels of the glass in the DFT code, once with HSE06 and twice with dielectric-dependent PBE0, 6 runs (114 atoms): 272 to 315 s each on 16 vCPUs (AMD EPYC).", "melt and quench of the insulator on the channel with PET-MAD, 10 runs (297 atoms): 631 to 1,706 s each on 16 vCPUs (AMD EPYC, Intel Xeon).", "r²SCAN relaxation of the stack in the DFT code, 10 runs (387 atoms): 325 to 728 s each on 16 vCPUs (AMD EPYC, Intel Xeon)."]}